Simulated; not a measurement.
{"material": "amorphous SiO₂/largely crystalline HfO₂ with an oxide layer of 75% Ge and 25% Al", "family": "dipole layers between amorphous silica and largely crystalline hafnia", "design": {"dopant": "Ge", "codopant": "Al", "share": 25}, "added_cations_1e14_per_cm2": {"Al": 1.81, "Ge": 5.44}, "method": "Learned potentials made this structure. NEP89 quenched the two films, and PET-MAD relaxed them, and then, with every mass set to 25 u, melted the middle of the stack at 5000 K, held it at 3200 K for 4.5 ps, cooled it to 1400 K in 9 ps and then to 100 K, and relaxed it. r²SCAN at 500 eV (PAW, Γ point, dipole correction) then relaxed it for up to 12 steps, towards 0.12 eV/Å. Atoms tagged 0 stayed where the potentials put them, and those tagged 2 moved as one body. The undoped stacks' and crystalline oxides' values were calculated beforehand in the DFT code, with the same PAW files. A threshold shift is the vacuum step of a blank, which is the same stack with a layer of HfO₂, less this stack's.", "check_against_measurements": "This method missed its check: for six elements, differences between mean shifts were 0.32 V off, where 0.25 was allowed and predicting no change gives 0.44. That supports a large change's direction, and not its size. The other quantities are unchecked. Measured with Al alone, in other stacks: +40 mV for each 10¹⁴/cm² (Suarez-Segovia et al., IEEE Electron Device Letters), and +0.12 V for 0.56 nm of its oxide (Zheng et al., IEEE Transactions on Electron Devices, 2022). No measured shift was compared for Ge.", "limits": "There is no silicon channel, gate metal or fixed charge, and the layer was put at the interface by hand. The potentials have no explicit long-range electrostatics. PET-MAD's energies favour large dipoles more than r²SCAN's do, so it probably exaggerates differences between layers. The slab's free faces can set its gap. The melt's height is fixed by an assumed volume for each oxide, which the added thickness mostly repeats.", "note": "This is one small glass. Its step scatters from glass to glass by 0.6 to 1.2 V, depending on the layer, so only the mean of many is a prediction. A state's shares are as the DFT code divides it among the atoms, and another division would give other shares.", "zero_of_the_shifts": "The blank only adds HfO₂ to HfO₂, which should shift nothing, yet its vacuum step lies 0.26 ± 0.05 V from that of the stack with no layer, for an unknown cause. So the zero of these shifts is unsure by about that much, and those from the blank were mostly more negative than the measured ones.", "threshold_shift_of_all_cells_V": {"mean": 0.017, "standard_error": 0.077, "cells": 126, "mean_from_the_stack_with_no_layer": 0.277}, "r2SCAN": {"vacuum_step_hafnia_less_silica_eV": -1.498, "slab_gap_eV": 4.068, "highest_filled_state_shares": {"O": 0.96, "Si": 0.0, "Hf": 0.03, "Al": 0.0, "Ge": 0.01}, "lowest_empty_state_shares": {"O": 0.58, "Si": 0.05, "Hf": 0.03, "Al": 0.01, "Ge": 0.33}, "threshold_shift_V": 0.522, "largest_force_left_eV_per_angstrom": 0.093, "dopants": {"Al": {"effective_coordination_number": 4.78, "oxygen_bond_angstrom": 1.865, "share_of_its_oxygens_on_Si": 0.18, "share_of_its_oxygens_on_Hf": 0.73}, "Ge": {"effective_coordination_number": 3.96, "oxygen_bond_angstrom": 1.747, "share_of_its_oxygens_on_Si": 0.45, "share_of_its_oxygens_on_Hf": 0.3}}, "Si_O_Si_bridges": 42, "oxygens_on_one_Si": 12, "O_O_bonds": 0}, "structure_from_the_learned_potentials": {"cell_angstrom": [10.5, 10.5, 29.0], "elements": "O O O O O O Si O Si Si Si O O O O O Si Si Si O O O O O O Si Si Si O O O Si O O O O Si O O O O Si O O O O Si Si O O Si Si O O Si O O O O O Si Si Si Si O O O Si O O O Si O O Hf O O Hf O Hf O O O Hf O Hf O O O O Hf O Hf Hf Hf Hf O O O O O O Hf O O O Hf O Hf O O O O Hf O O Hf Hf O O O Hf O O Hf O Hf O O O Hf Hf O O O Hf Hf O O O O Hf O O O Al O O O Ge O Ge O O O Al O O O O O Ge O Ge Ge Ge O", "tags": "10111001101101000101001001100010000101111001000010001111001111100101010121112212222122111221211121121122211112112222121221122112211122122111222111111111111111111111111", "positions_angstrom": [[8.153, 2.575, 9.984], [5.072, 6.774, 6.457], [7.179, 6.17, 10.358], [8.155, 4.372, 11.883], [1.026, 8.076, 11.894], [7.881, 7.636, 6.12], [1.552, 8.604, 6.463], [5.722, 8.446, 10.524], [8.629, 2.89, 11.503], [4.148, 9.952, 6.295], [8.287, 9.671, 11.165], [3.803, 6.422, 10.868], [2.979, 3.093, 6.365], [6.251, 6.482, 17.081], [3.766, 5.393, 8.187], [9.77, 1.144, 8.552], [4.413, 2.364, 6.596], [5.691, 8.766, 12.115], [8.202, 1.289, 8.956], [7.99, 1.961, 12.692], [1.189, 4.68, 7.946], [5.832, 3.13, 6.288], [1.961, 0.074, 12.099], [2.469, 7.542, 7.327], [9.342, 5.638, 5.399], [3.061, 5.506, 9.731], [3.554, 0.404, 11.811], [9.357, 4.074, 5.846], [6.7, 7.83, 8.312], [0.802, 9.751, 7.326], [0.432, 2.175, 14.177], [0.252, 5.694, 8.807], [4.373, 0.968, 5.748], [9.897, 6.681, 7.807], [2.63, 5.498, 5.864], [8.412, 8.35, 10.226], [3.447, 0.871, 8.749], [10.267, 2.83, 11.617], [0.78, 9.799, 9.86], [6.816, 0.522, 14.467], [8.736, 1.942, 15.416], [7.42, 2.819, 6.568], [1.883, 1.278, 8.566], [6.828, 3.251, 14.92], [0.444, 3.66, 5.758], [4.423, 2.023, 8.184], [1.805, 4.212, 6.49], [0.62, 0.262, 8.566], [5.401, 7.334, 12.829], [3.784, 10.035, 7.888], [9.432, 7.019, 6.267], [6.34, 7.835, 6.734], [4.49, 9.779, 12.495], [1.552, 6.188, 9.713], [6.971, 7.685, 9.843], [4.815, 4.7, 12.514], [8.34, 2.939, 5.16], [7.462, 1.465, 7.501], [9.672, 5.273, 9.938], [3.77, 0.404, 10.228], [7.48, 1.972, 14.23], [8.56, 5.695, 11.063], [4.232, 6.248, 12.457], [3.541, 6.37, 6.912], [8.438, 3.956, 7.244], [7.695, 0.163, 9.988], [2.795, 9.296, 5.59], [10.246, 1.234, 15.272], [5.598, 9.187, 6.17], [9.716, 10.07, 11.836], [0.24, 7.899, 5.723], [0.766, 9.624, 11.465], [7.764, 3.148, 21.822], [3.815, 1.414, 20.166], [2.486, 6.772, 19.755], [8.992, 8.29, 20.18], [7.764, 10.149, 21.823], [3.926, 1.394, 22.319], [8.563, 4.984, 16.338], [1.26, 6.643, 23.414], [7.808, 1.396, 23.779], [10.292, 6.645, 22.02], [10.291, 3.145, 22.022], [7.583, 3.286, 19.635], [2.555, 4.894, 23.79], [1.26, 3.143, 23.415], [4.148, 10.057, 18.298], [0.802, 3.491, 18.799], [8.968, 1.555, 20.165], [7.807, 4.896, 23.778], [6.515, 3.143, 23.409], [5.726, 8.892, 15.964], [9.178, 4.894, 22.307], [2.504, 3.035, 19.732], [7.534, 6.679, 19.748], [7.676, 10.168, 19.506], [0.114, 1.394, 23.835], [0.655, 6.386, 19.058], [8.8, 6.821, 18.083], [5.368, 1.393, 23.84], [1.328, 8.71, 19.477], [3.204, 7.822, 16.43], [1.261, 10.143, 23.415], [0.114, 4.895, 23.836], [2.514, 6.647, 21.833], [3.961, 5.07, 16.056], [4.947, 4.826, 17.702], [9.426, 10.102, 18.51], [5.093, 1.475, 18.276], [10.29, 10.143, 22.024], [8.41, 7.857, 15.433], [6.542, 8.409, 19.181], [5.038, 10.144, 22.027], [6.514, 6.642, 23.408], [2.555, 1.397, 23.792], [5.367, 8.392, 23.84], [4.786, 8.218, 17.562], [9.178, 1.394, 22.307], [1.01, 5.332, 16.461], [2.513, 3.148, 21.832], [7.765, 6.647, 21.822], [10.287, 5.01, 17.908], [3.861, 3.155, 18.248], [2.555, 8.396, 23.789], [3.927, 8.393, 22.318], [6.353, 5.021, 19.53], [2.519, 6.269, 15.479], [5.368, 4.893, 23.84], [7.807, 8.395, 23.777], [4.038, 6.481, 18.469], [2.718, 10.082, 19.757], [10.26, 1.517, 18.544], [0.113, 8.392, 23.837], [5.039, 3.143, 22.027], [2.368, 3.512, 13.059], [6.515, 10.142, 23.409], [9.178, 8.393, 22.307], [0.438, 1.34, 16.694], [8.874, 4.907, 20.109], [10.042, 10.175, 14.826], [5.039, 6.643, 22.026], [3.926, 4.893, 22.319], [2.513, 10.15, 21.833], [1.398, 1.148, 19.574], [0.353, 5.137, 13.322], [10.233, 8.324, 18.743], [6.425, 3.254, 17.672], [4.181, 1.845, 12.242], [6.867, 0.299, 17.607], [6.069, 0.072, 15.967], [9.128, 6.773, 12.152], [0.225, 6.839, 12.865], [3.008, 6.416, 13.502], [3.731, 8.353, 20.27], [0.545, 7.505, 14.478], [7.794, 3.339, 16.443], [7.184, 9.409, 12.338], [0.269, 8.351, 17.041], [3.192, 4.88, 20.239], [3.13, 3.963, 10.338], [8.904, 3.089, 17.958], [3.691, 3.492, 11.957], [4.828, 1.228, 16.306], [7.898, 6.61, 16.527], [0.666, 3.434, 12.996], [10.061, 8.561, 15.521], [6.51, 1.468, 19.766]]}, "structure_after_r2SCAN": {"cell_angstrom": [10.5, 10.5, 29.0], "elements": "O O O O O O Si O Si Si Si O O O O O Si Si Si O O O O O O Si Si Si O O O Si O O O O Si O O O O Si O O O O Si Si O O Si Si O O Si O O O O O Si Si Si Si O O O Si O O O Si O O Hf O O Hf O Hf O O O Hf O Hf O O O O Hf O Hf Hf Hf Hf O O O O O O Hf O O O Hf O Hf O O O O Hf O O Hf Hf O O O Hf O O Hf O Hf O O O Hf Hf O O O Hf Hf O O O O Hf O O O Al O O O Ge O Ge O O O Al O O O O O Ge O Ge Ge Ge O", "tags": "10111001101101000101001001100010000101111001000010001111001111100101010121112212222122111221211121121122211112112222121221122112211122122111222111111111111111111111111", "positions_angstrom": [[8.117, 2.603, 9.932], [5.072, 6.774, 6.457], [7.118, 6.168, 10.312], [8.089, 4.396, 11.847], [0.957, 8.076, 11.822], [7.881, 7.636, 6.12], [1.552, 8.604, 6.463], [5.68, 8.464, 10.531], [8.558, 2.916, 11.456], [4.148, 9.952, 6.295], [8.247, 9.681, 11.169], [3.793, 6.445, 10.84], [2.979, 3.093, 6.365], [5.875, 6.691, 16.942], [3.766, 5.393, 8.187], [9.77, 1.144, 8.552], [4.413, 2.364, 6.596], [5.64, 8.792, 12.125], [8.202, 1.289, 8.956], [7.87, 1.996, 12.615], [1.189, 4.68, 7.946], [5.832, 3.13, 6.288], [1.919, 0.077, 12.088], [2.469, 7.542, 7.327], [9.342, 5.638, 5.399], [3.055, 5.513, 9.722], [3.505, 0.442, 11.817], [9.357, 4.074, 5.846], [6.7, 7.83, 8.312], [0.802, 9.751, 7.326], [0.244, 2.306, 14.162], [0.252, 5.694, 8.807], [4.373, 0.968, 5.748], [9.897, 6.681, 7.807], [2.63, 5.498, 5.864], [8.358, 8.365, 10.226], [3.447, 0.871, 8.749], [10.192, 2.88, 11.576], [0.763, 9.798, 9.847], [6.564, 0.641, 14.35], [8.49, 2.083, 15.323], [7.42, 2.819, 6.568], [1.883, 1.278, 8.566], [6.573, 3.355, 14.74], [0.444, 3.66, 5.758], [4.423, 2.023, 8.184], [1.805, 4.212, 6.49], [0.62, 0.262, 8.566], [5.308, 7.372, 12.841], [3.784, 10.035, 7.888], [9.432, 7.019, 6.267], [6.34, 7.835, 6.734], [4.456, 9.825, 12.491], [1.543, 6.187, 9.709], [6.92, 7.697, 9.849], [4.676, 4.765, 12.589], [8.34, 2.939, 5.16], [7.462, 1.465, 7.501], [9.654, 5.294, 9.935], [3.758, 0.437, 10.238], [7.276, 2.066, 14.121], [8.498, 5.706, 11.016], [4.116, 6.312, 12.456], [3.541, 6.37, 6.912], [8.438, 3.956, 7.244], [7.68, 0.186, 9.998], [2.795, 9.296, 5.59], [9.994, 1.358, 15.204], [5.598, 9.187, 6.17], [9.682, 10.076, 11.821], [0.24, 7.899, 5.723], [0.728, 9.638, 11.445], [7.316, 3.393, 21.66], [3.397, 1.648, 20.001], [2.068, 7.022, 19.597], [8.561, 8.508, 20.025], [7.316, 10.394, 21.66], [3.478, 1.639, 22.157], [8.191, 5.196, 16.189], [0.812, 6.888, 23.252], [7.36, 1.641, 23.617], [9.844, 6.89, 21.858], [9.844, 3.39, 21.86], [7.17, 3.502, 19.473], [2.107, 5.139, 23.628], [0.813, 3.388, 23.252], [3.715, 10.298, 18.114], [0.386, 3.717, 18.666], [8.53, 1.787, 20.012], [7.36, 5.14, 23.615], [6.067, 3.388, 23.246], [5.373, 9.078, 15.829], [8.73, 5.139, 22.144], [2.097, 3.274, 19.574], [7.106, 6.904, 19.585], [7.264, 10.396, 19.347], [-0.334, 1.638, 23.673], [0.212, 6.638, 18.949], [8.382, 7.054, 17.927], [4.92, 1.638, 23.678], [0.913, 8.95, 19.326], [2.823, 8.033, 16.277], [0.813, 10.388, 23.253], [-0.334, 5.14, 23.674], [2.066, 6.892, 21.671], [3.609, 5.275, 15.938], [4.554, 5.058, 17.598], [9.018, 10.317, 18.384], [4.673, 1.698, 18.078], [9.842, 10.388, 21.861], [8.094, 8.016, 15.237], [6.114, 8.64, 19.035], [4.591, 10.388, 21.865], [6.067, 6.887, 23.246], [2.107, 1.642, 23.629], [4.92, 8.637, 23.678], [4.388, 8.455, 17.422], [8.73, 1.639, 22.145], [0.676, 5.553, 16.401], [2.065, 3.393, 21.669], [7.317, 6.892, 21.659], [9.887, 5.243, 17.784], [3.464, 3.379, 18.091], [2.108, 8.641, 23.626], [3.479, 8.638, 22.155], [5.932, 5.239, 19.403], [2.176, 6.462, 15.355], [4.92, 5.138, 23.677], [7.359, 8.64, 23.614], [3.642, 6.728, 18.332], [2.295, 10.326, 19.592], [9.86, 1.742, 18.423], [-0.334, 8.637, 23.674], [4.591, 3.388, 21.865], [2.242, 3.562, 13.012], [6.067, 10.387, 23.247], [8.73, 8.638, 22.144], [0.158, 1.431, 16.64], [8.451, 5.138, 19.934], [9.763, 10.326, 14.697], [4.591, 6.888, 21.863], [3.478, 5.138, 22.156], [2.065, 10.394, 21.67], [0.977, 1.398, 19.474], [0.274, 5.223, 13.34], [9.819, 8.518, 18.612], [6.045, 3.495, 17.5], [4.091, 1.892, 12.268], [6.487, 0.518, 17.452], [5.72, 0.258, 15.814], [9.016, 6.794, 12.114], [0.108, 6.897, 12.8], [2.826, 6.555, 13.405], [3.307, 8.603, 20.106], [0.288, 7.661, 14.389], [7.44, 3.545, 16.293], [7.143, 9.416, 12.342], [-0.119, 8.521, 16.924], [2.785, 5.121, 20.071], [3.116, 3.976, 10.329], [8.511, 3.292, 17.807], [3.607, 3.538, 11.976], [4.475, 1.424, 16.105], [7.515, 6.819, 16.358], [0.549, 3.518, 12.965], [9.736, 8.715, 15.383], [6.074, 1.701, 19.586]]}, "run_times": ["melt and quench of 2 cells with the learned potential PET-MAD, 64 runs (167 atoms): 1,915 to 5,042 s each on 4 vCPUs (AMD EPYC, Intel Xeon).", "r²SCAN relaxation, 128 runs (167 atoms): 102 to 1,306 s each on 16 vCPUs (AMD EPYC, Intel Xeon).", "HSE06 single point, 4 runs (167 atoms): 376 to 426 s each on 16 vCPUs (AMD EPYC)."]}